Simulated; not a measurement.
{"formula": "KGaCl3", "space_group": "P2_1/c", "property": "Bader charges", "method": {"name": "r²SCAN+rVV10, with Bader's analysis of the density", "program": "our DFT code", "known_error": "In our tests on over 100 crystals, our DFT code's and VASP's mean charges of an element differed by 0.01 e in the median, and by about 0.3 e at most, in perchlorates, where our DFT code's match a calculation with all the electrons."}, "notes": ["A Bader charge is not an oxidation state: in a salt it's usually smaller, and in an alloy it also counts how the atoms share the space.", "Our own script averages the atoms' charges, and gives any maximum of the density on a bond between two like atoms of a non-metal or metalloid to those atoms.", "The remaining notes are on the crystal's structure and ground state.", "The gap of a halide in r²SCAN+rVV10 is typically 25 to 35% too narrow, by our tests."], "caution": "The crystal's structure or ground state is in some doubt; see the notes after the results.", "values": {"mean_charges_e": {"K": 0.88, "Ga": 1.12, "Cl": -0.67}, "mean_basin_volumes_Å3": {"K": 21.7, "Ga": 14.8, "Cl": 35.1}}, "structure": {"cell": {"a": 7.034, "b": 8.246, "c": 11.692, "beta": 122.56}, "sites": [["K", "4e", 0.2982, 0.1375, 0.251], ["Ga", "4e", 0.3603, 0.5987, 0.4342], ["Cl", "4e", 0.102, -0.0139, 0.7266], ["Cl", "4e", 0.1829, 0.6887, 0.5327], ["Cl", "4e", 0.5328, 0.6796, 0.9176]], "relaxed_in": "r²SCAN+rVV10", "starting_structure": "a calculated one from the Open Quantum Materials Database"}, "ground_state": {"method": "r²SCAN+rVV10", "program": "our DFT code", "energy_above_hull_meV_per_atom": 16, "magnetic_order": "none"}, "notes_on_the_results": {"notes": ["The remaining notes are on the crystal's structure and ground state.", "The crystal's relaxation moved far from the starting structure.", "The crystal lies 16 meV per atom above another structure of this formula, one built by analogy with a form of KInBr₃, in space group P-3."]}, "run_times": {"this_property": ["Our DFT code, r²SCAN+rVV10 single point with Bader charges (20 atoms, 72 k-points): 26 s on 16 vCPUs (Intel Xeon)."]}}